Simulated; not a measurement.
{"formula": "Eu2Sn2O7", "space_group": "Fd-3m", "property": "lattice thermal conductivity", "of": {"temperature_K": 600}, "method": {"name": "the phonons' Boltzmann equation with three-phonon, four-phonon and isotope scattering but none by spins, and wave-like tunnelling between branches, on forces from r²SCAN", "program": "The DFT code, phono3py 4.13 and FourPhonon 1.3, with our own scripts for the force constants", "known_error": "In our test of r²SCAN near 300 K on 7 crystals with such strongly damped phonons, it was typically a factor of 1.4 from the measured value, and mostly too low. None of those was a metal or a magnet, or held hydrogen."}, "notes": ["The crystal is taken as perfectly ordered, and any mixing of its elements on one kind of site, as in a solid solution, would usually lower the conductivity, and greatly if their masses differ widely.", "The conductivity is a mean over directions, for the perfect lattice as it is at 0 K, whether or not that survives to this temperature.", "The force constants were fitted to the forces in 32 randomly displaced supercells, with Born charges found by perturbation theory with PBEsol+U, on the crystal as relaxed in that, with a U of 8.8 eV on Eu.", "The forces are those of the ferromagnetic state that was calculated, at 0 K. Heat that the spins carry is left out, and so is their scattering of phonons. That scattering would lower the lattice's part, above all where the spins are disordered. In our test at 300 K, MnF₂, MnO and MnTe, and NiO and Fe₂O₃ with a U, came out at 0.7 to 1.4 times their measured conductivities, but Cr₂O₃ at 3.4 times.", "The strongest bonds set the cubic forces' share, which says little of a loosely held atom.", "The carriers' medians are weighted by the heat that each mode carries, and that of the free path needn't be the product of the other two. These medians follow whichever modes still carry the heat, so more scattering can raise them.", "Branches are counted from the lowest at each wavevector.", "The phonons' mesh has 343 wavevectors, and a listed mode's share of the heat is that of all its equivalent wavevectors together. The modes nearest Γ also stand for the longer waves that the mesh misses, so their shares, and those of the lowest frequencies, depend on the mesh.", "Tunnelling between branches is in the conductivity, and is left out of the shares of the heat and of the medians.", "The heat capacity and the diffusivity too are the vibrations' alone.", "Wavevectors q are in the reciprocal axes of the conventional cell.", "The values leave out spin–orbit coupling.", "The remaining notes are on the crystal's structure and ground state.", "r²SCAN puts Eu's filled 4f levels too high, which narrows the gap of a compound of divalent Eu or closes it, and its volume can be 5% too small. It also binds trivalent Eu too weakly, by about 0.6 eV for each Eu atom beyond its usual error, in our test against measurement.", "Beside the open 4f shell of trivalent Ce, Eu or Yb, the gap in r²SCAN usually opens at the 4f levels, and was 4 to 8 times too narrow in our tests on five oxides.", "r²SCAN can choose the wrong magnetic order, or give one to a crystal that really has none."], "caution": "Some of these results are doubtful; see the notes after them.", "values": {"conductivity_W_per_m_K": 3.9, "isotopically_pure_conductivity_W_per_m_K": 3.9, "conductivity_in_100_nm_grains_W_per_m_K": 2.6, "frequency_below_which_heat_is_carried_in_100_nm_grains_cm-1": {"50%": 63, "90%": 228}, "percent_of_heat_by_the_lowest_three_branches_in_100_nm_grains": 67, "lattice_thermal_diffusivity_mm2_per_s": 1.3, "isochoric_heat_capacity_MJ_per_m3_K": 2.94, "heat_carriers": {"median_free_path_nm": 68, "median_speed_km_per_s": 3.4, "median_lifetime_ps": 13, "percent_of_heat_capacity_that_carries_half_the_heat": 0.25}, "frequency_below_which_heat_is_carried_cm-1": {"50%": 51, "90%": 164}, "percent_of_heat_by_frequency_cm-1": {"0 to 50": 46, "50 to 100": 35, "100 to 150": 7, "150 to 200": 4, "200 to 250": 3, "250 to 300": 1, "over 300": 4}, "percent_of_heat_by_branch": {"1": 31, "2": 29, "3": 20, "4": 0, "5": 0, "6": 2, "7 to 66": 18}, "modes_that_carry_the_most_heat": [{"branch": 2, "at": "q = (1/7, 1/7, 1/7)", "equivalent_wavevectors": 8, "frequency_cm-1": 28, "speed_km_per_s": 3.4, "lifetime_ps": 56, "percent_of_heat": 11.6}, {"branch": 1, "at": "q = (1/7, 1/7, 1/7)", "equivalent_wavevectors": 8, "frequency_cm-1": 28, "speed_km_per_s": 3.4, "lifetime_ps": 56, "percent_of_heat": 11.6}, {"branch": 3, "at": "q = (1/7, 1/7, 1/7)", "equivalent_wavevectors": 8, "frequency_cm-1": 49, "speed_km_per_s": 6.0, "lifetime_ps": 13, "percent_of_heat": 8.7}, {"branch": 3, "at": "q = (2/7, 0, 0)", "equivalent_wavevectors": 6, "frequency_cm-1": 56, "speed_km_per_s": 5.9, "lifetime_ps": 19, "percent_of_heat": 8.3}, {"branch": 1, "at": "q = (2/7, 2/7, 0)", "equivalent_wavevectors": 12, "frequency_cm-1": 44, "speed_km_per_s": 3.1, "lifetime_ps": 28, "percent_of_heat": 5.6}, {"branch": 2, "at": "q = (3/7, 1/7, 1/7)", "equivalent_wavevectors": 24, "frequency_cm-1": 51, "speed_km_per_s": 3.1, "lifetime_ps": 12, "percent_of_heat": 4.4}, {"branch": 1, "at": "q = (3/7, 1/7, 1/7)", "equivalent_wavevectors": 24, "frequency_cm-1": 51, "speed_km_per_s": 3.0, "lifetime_ps": 9.7, "percent_of_heat": 3.4}, {"branch": 2, "at": "q = (2/7, 0, 0)", "equivalent_wavevectors": 6, "frequency_cm-1": 32, "speed_km_per_s": 3.4, "lifetime_ps": 23, "percent_of_heat": 3.3}], "heat_capacity_weighted_anharmonic_linewidth_percent_of_frequency": 4.2, "cubic_forces_at_classical_thermal_displacements_percent_of_harmonic": 21, "four_phonon_percent_of_heat_carrying_phonons_scattering": 8, "tunnelling_percent_of_conductivity": 14}, "structure": {"origin_choice": 2, "cell": {"a": 10.507}, "sites": [["Eu", "16c", 0, 0, 0], ["Sn", "16d", 0.5, 0.5, 0.5], ["O", "8a", 0.125, 0.125, 0.125], ["O", "48f", 0.4153, 0.125, 0.125]], "relaxed_in": "r²SCAN", "starting_structure": "a calculated one from the Materials Project"}, "ground_state": {"method": "r²SCAN", "program": "dft", "energy_above_hull_meV_per_atom": 0, "magnetic_order": "ferromagnetic"}, "notes_on_the_results": {"notes": ["The conductivity would be 8% higher without four-phonon scattering, and unchanged in the relaxation-time approximation.", "Our own correction for the longest sound waves, which phono3py's mesh samples poorly, gives 18% of the conductivity.", "The grains' walls are taken to scatter every phonon. The conductivity in grains includes 0.55 W/(m K) of tunnelling, which was calculated again with the walls' scattering added to the modes' widths.", "Tunnelling isn't calculated again for the mean values without four-phonon scattering and with one isotope of each element, but is held at 0.55 W/(m K).", "By the fitted force constants, the lowest optical mode at Γ is 83 cm⁻¹, with 98% of its kinetic energy on Eu; and the lowest mode of the waves that double the cell, at L, is 76 cm⁻¹, moving the atoms mostly across the wavevector, with 85% of its kinetic energy on Eu. A mode can be low because its atoms are heavy, so these shares needn't show which atom is held most loosely.", "At 600 K its phonons are strongly damped. Heat then also shifts their frequencies, which is left out, and can change the value by a third or more.", "A separate calculation of its harmonic spectrum, by frozen waves, found no imaginary mode at its own wavevectors.", "The remaining notes are on the crystal's structure and ground state.", "Its Eu has a moment of about 6 μB, which marks it as trivalent, or nearly so. The real trivalent ion has no moment in its ground state, since its orbital moment, which is left out here, cancels its spin. r²SCAN also puts its one empty majority-spin 4f level at or just above the Fermi level, which closes any real gap or makes it far too narrow."]}, "run_times": {"this_property": ["Drawing of randomly displaced supercells: 1 s on 4 vCPUs (AMD EPYC).", "r²SCAN single point, 36 runs (spin-polarised): from 55 s (66 atoms, 24 k-points) to 4.8 min (110 atoms, 30 k-points) on 16 vCPUs, summing to 85 min.", "PBEsol+U single point, 5 runs (22 atoms, spin-polarised): from 5 s (16 k-points, light settings) to 19 s (5×5×5 k-mesh) on 4 vCPUs (Intel Xeon), summing to 47 s.", "PBEsol+U search for the lowest filling of the orbitals, 2 runs (22 atoms, 2×2×2 k-mesh, spin-polarised, light settings): 12 to 56 s each on 4 vCPUs (Intel Xeon).", "PBEsol+U relaxation (22 atoms, 3×3×3 k-mesh, spin-polarised, 5 steps): 16 s on 4 vCPUs (Intel Xeon).", "PBEsol+U single point with band energies (22 atoms, 5×5×5 k-mesh, bands at 20 k-points, spin-polarised): 15 s on 16 vCPUs (AMD EPYC).", "PBEsol+U single point with band energies (22 atoms, 5×5×5 k-mesh, bands at 2 k-points, spin-polarised): 20 s on 4 vCPUs (Intel Xeon).", "PBEsol+U DFPT permittivity and Born charges with their ground state (22 atoms, 4×4×4 k-mesh, further k-points of its own for the field's response, spin-polarised): 72 s on 16 vCPUs (AMD EPYC).", "phono3py and FourPhonon, phonon Boltzmann transport with three-phonon scattering and randomly sampled four-phonon processes, after a fit of force constants to given forces (22 atoms, 343 three-phonon q-points): 69 s on 16 vCPUs (AMD EPYC).", "Together these used 24 vCPU-hours."]}}